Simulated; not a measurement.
{"formula": "Zr8C3N2", "space_group": "C2/m", "property": "surface energy and work function", "of": {"face": "(0 0 1)", "termination": "half a plane of C, with 4 Zr at 1.43 Å beneath it as cut"}, "method": {"name": "r²SCAN on a slab", "program": "dft", "known_error": "In our r²SCAN tests, work functions were 0.2 eV too low on average and up to 0.7 (37 faces of 16 crystals), and five elements' mean surface energies within 21% of measurement; compounds' are untested."}, "notes": ["The surface stress is rough: in our test on one face of a metal, it went from 0.8 to 1.9 N/m with the mesh and the thickness.", "The cut leaves half of one plane on each side, and a face that ends in a whole plane can have very different values.", "The cut breaks 31.8 Zr–Zr (3.38 to 3.52 Å) and 8.0 Zr–C (2.33 to 2.34 Å) bonds per nm², for the two new faces together.", "The slab is bare and stoichiometric. A learned potential (PET-OMat) chose its cut and starting positions, from which r²SCAN relaxed it. A reconstruction may have been missed, and no other thickness was tried."], "values": {"surface_energy_J_per_m2": 2.32, "work_function_eV": 4.67, "tensile_surface_stress_averaged_over_directions_N_per_m": 1.2, "outer_atoms_move_out_from_slab_middle_A": {"C": -0.28}}, "structure": {"cell": {"a": 11.428, "b": 6.597, "c": 5.742, "beta": 109.82}, "sites": [["Zr", "4i", 0.1203, 0, 0.7411], ["Zr", "4i", 0.3761, 0, 0.2734], ["Zr", "8j", 0.1249, 0.2419, 0.2638], ["C", "2a", 0, 0, 0], ["C", "4h", 0, 0.2507, 0.5], ["N", "4i", 0.2501, 0, 0.5012]], "relaxed_in": "r²SCAN", "starting_structure": "a calculated one from the Alexandria database", "slab": {"atoms": 52, "thickness_A": 10.8, "surface_cell": {"a": 6.6, "b": 11.43, "gamma": 90.0}}}, "ground_state": {"method": "r²SCAN", "program": "dft", "energy_above_hull_meV_per_atom": 27, "magnetic_order": "none"}, "notes_on_the_results": {"notes": ["Another cut of this face gives 2.3 J/m², as the mean of its two sides."]}, "run_times": {"this_property": ["The learned potential PET-OMat, first guess at the structure, which DFT may not use (13 atoms): 7 s on 4 vCPUs (Intel Xeon).", "The learned potential PET-OMat, screening and relaxations of candidate slabs, 3 runs (at most 112 atoms): from 38 s (1 face) to 3.9 min (15 faces) on 16 vCPUs (AMD EPYC), summing to 5.2 min.", "r²SCAN relaxation in a fixed cell, 2 runs (cell with vacuum): 4 s (26 atoms, 42 k-points, 5 steps) and 6 s (65 atoms, 18 k-points, 6 steps) on one H100 GPU.", "r²SCAN relaxation in a fixed cell, 2 runs (cell with vacuum, 5 steps): 25 s (26 atoms, 36 k-points) and 90 s (52 atoms, 24 k-points) on 16 vCPUs.", "r²SCAN single point, 3 runs: from 81 s (65 atoms, 45 k-points, cell with vacuum) to 94 s (52 atoms, 45 k-points, cell with vacuum) on 16 vCPUs, summing to 4.3 min.", "r²SCAN single point, 4 runs: from 90 s (26 atoms, 90 k-points, cell with vacuum) to 2.6 min (13 atoms, 1,260 k-points) on 4 vCPUs, summing to 7.2 min.", "r²SCAN single point (26 atoms, 81 k-points, cell with vacuum): 4 s on one H100 GPU.", "Together these used 3.5 vCPU-hours and 13 s of an H100.", "These runs were for 4 cuts of its faces together."]}}